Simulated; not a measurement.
{"formula": "Sn6As2Te3S", "space_group": "C2/m", "property": "Bader charges", "method": {"name": "r²SCAN+rVV10, with Bader's analysis of the density", "program": "our DFT code", "known_error": "In our tests on over 100 crystals, our DFT code's and VASP's mean charges of an element differed by 0.01 e in the median, and by about 0.3 e at most, in perchlorates, where our DFT code's match a calculation with all the electrons."}, "notes": ["Sites are numbered by element in the order of the structure's list, and are given only where an element's atoms differ by 0.05 e or more.", "A Bader charge is not an oxidation state: in a salt it's usually smaller, and in an alloy it also counts how the atoms share the space.", "Our own script averages the atoms' charges, and gives any maximum of the density on a bond between two like atoms of a non-metal or metalloid to those atoms.", "Electrons between the atoms, as in an electride, count as an atom's unless the density has a maximum there.", "The values leave out spin–orbit coupling."], "values": {"mean_charges_e": {"Sn": 0.75, "As": -0.79, "Te": -0.63, "S": -1.01}, "charges_of_unlike_sites_e": {"Sn1": 0.74, "Sn2": 0.69, "Sn3": 0.81, "Te1": -0.67, "Te2": -0.61}, "mean_basin_volumes_Å3": {"Sn": 23.6, "As": 27.1, "Te": 35.0, "S": 26.5}}, "structure": {"cell": {"a": 18.697, "b": 4.213, "c": 8.554, "beta": 103.74}, "sites": [["Sn", "4i", 0.1632, 0, 0.5999], ["Sn", "4i", 0.1731, 0, 0.0662], ["Sn", "4i", 0.4931, 0, 0.2642], ["As", "4i", 0.3342, 0, 0.1663], ["Te", "2a", 0, 0, 0], ["Te", "4i", 0.3323, 0, 0.6659], ["S", "2c", 0, 0, 0.5]], "relaxed_in": "r²SCAN+rVV10", "starting_structure": "a calculated one from the Alexandria database"}, "ground_state": {"method": "r²SCAN+rVV10", "program": "our DFT code", "energy_above_hull_meV_per_atom": 55, "magnetic_order": "none"}, "run_times": {"this_property": ["Our DFT code, r²SCAN+rVV10 single point with Bader charges (12 atoms, 288 k-points): 23 s on 16 vCPUs (AMD EPYC)."]}}